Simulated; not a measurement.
{"formula": "SmAsSe", "space_group": "P4/nmm", "property": "Seebeck coefficient against doping and temperature", "of": {"carriers": "holes"}, "method": {"name": "Boltzmann equation at a constant relaxation time, on HSE06's bands without spin–orbit coupling, as our own script fitted them to its levels and r²SCAN's", "program": "Our DFT code and BoltzTraP2 26.3.1", "known_error": "In our tests on five undoped semimetals at 300 K, it had the wrong sign in two, and missed the measured coefficients by 8 to 79 μV/K, while it gave another, Fe₂VAl, a false gap of about 1 eV. In later tests with our DFT code on ScAs and WSi₂, whose bands overlap by over 1 eV, it had the right signs, and missed their small coefficients by up to 7 μV/K. Our only test on a doped crystal whose bands overlap by over 0.1 eV in r²SCAN was Cu₃SbSe₄, which is really a semiconductor, and there it missed measured coefficients by up to 370 μV/K. Those tests were with spin–orbit coupling."}, "notes": ["BoltzTraP2 interpolated the bands from 665 k-points that symmetry leaves distinct, and misses further points near the edges by about 40 meV.", "Each mass is that of one parabolic band with as many holes and the same conductivity or Seebeck coefficient. Those are of the holes alone, and count the undoped crystal's own among them.", "While one sign of carrier conducts, the coefficient depends on how the relaxation time changes with energy, and not on its length. The second set of values has scattering in proportion to the density of states, which in doped crystals missed measurements by more, nearly always falling short, and sometimes had the wrong sign. Among undoped semimetals it had the measured sign in CoSi, NbP, NbAs, TaAs and ScAs, but on r²SCAN's bands not in Fe₂VAl.", "Doping only moves the Fermi level in the static crystal's bands, which is crude at 10²¹ per cm³. Phonon drag and polarons are left out, and whether the crystal can be so doped or so heated isn't calculated.", "The remaining notes are on the crystal's structure and ground state.", "A real form can lie above another if it is made at high pressure or temperature. DFT can also misrank two forms, as r²SCAN puts rutile above anatase, and hcp Co above bcc.", "Sm is calculated as trivalent, with its 4f electrons held in the core, so their moment and levels are left out. Its PAW file is pslibrary's, regenerated with an added f projector that was set by agreement with VASP.", "Sm's empty 4f level may really lie below the conduction band, and narrow the gap."], "caution": "Some of these results are doubtful; see the notes after them.", "values": {"seebeck_coefficient_microvolt_per_K": null}, "structure": {"origin_choice": 2, "cell": {"a": 3.957, "c": 8.933}, "sites": [["Sm", "2c", 0.25, 0.25, 0.278], ["As", "2a", 0.75, 0.25, 0], ["Se", "2c", 0.25, 0.25, 0.625]], "relaxed_in": "r²SCAN", "starting_structure": "a calculated one from the Materials Project"}, "ground_state": {"method": "r²SCAN", "program": "our DFT code", "energy_above_hull_meV_per_atom": 35, "magnetic_order_without_4f_moments": "none"}, "notes_on_the_results": {"notes": ["The interpolation misses further points near the edges by about 40 meV, which is more than our check allows. So the figures are only a guide, and aren't counted as this crystal's values.", "The bands are r²SCAN's, corrected by a fit to HSE06's own levels at 103 k-points. Near the edges the fit misses a point that is left out of it by about 21 meV, on average.", "The bands have an overlap of 0.29 eV, against an overlap of 0.29 eV in r²SCAN. A narrow gap or an overlap can change much with the method, and these results with it. The 4f electrons of Sm are held in the core. That leaves out their moments, which would scatter the carriers, and their levels, which may lie in the gap and trap them.", "Within 0.3 eV of their top, the valence bands have maxima at a point near k = (0.32, 0.1, 0.5) (8 valleys), at a point near k = (0.21, 0.2, 0.31) (4 valleys, 0.04 eV lower), at a point near k = (0.44, 0, 0.5) (4 valleys, 0.11 eV lower), at a point near k = (0.29, 0.12, 0.04) (16 valleys, 0.13 eV lower) and further off at other points. Here k is in the reciprocal axes of the conventional cell. Near the valence band's top the fit misses one of HSE06's own levels by 26 meV, so a valley there may be only the fit's, and the holes' masses and coefficients may be well off. Valleys with a barrier of under 15 meV between them count as one.", "These bands leave out spin–orbit coupling, which our DFT code can't give with the PAW files that we made to hold 4f in the core. It would change the coefficient wherever it splits or moves a band's edge. In VASP's r²SCAN, the bands have an overlap of 0.28 eV with it, and an overlap of 0.31 eV without.", "If the real crystal has a gap, even HSE06 may leave it too narrow or closed, since the structure was relaxed without one, which can move the bonds that set it.", "The undoped crystal's own electrons and holes change the coefficient by 10 μV/K or more up to 10²⁰ per cm³ at 300 K, up to 10²¹ at 600 K and up to 10²¹ at 900 K, and the second set's often at heavier doping and lower temperature too. Those values hang on the overlap, and on giving electrons and holes the same relaxation time.", "The undoped values hang on the overlap, and the coefficient above all on the assumption that electrons and holes have the same relaxation time. At 600 and 900 K the two sets disagree even in its sign, so the bands alone don't settle it.", "The values without an axis are for grains of all orientations side by side. It can conduct under 5% as well along c as it does at best, so the coefficient there is of little use, and a few carriers of the other sign can set it.", "The highest power factor is sought among the dopings of 10¹⁷ to 10²¹ per cm³ that give the coefficient the carriers' own sign, and leave the Fermi level within 0.5 eV of the overlap. At 300, 600 and 900 K its coefficient is under 100 μV/K in size, so the carriers' own conduction of heat would leave a poor thermoelectric.", "The remaining notes are on the crystal's structure and ground state.", "The crystal lies 35 meV per atom above another structure of this formula, one from the Materials Project in space group Pnma."]}, "run_times": {"this_property": ["Our DFT code, r²SCAN single point with band energies, 8 runs (6 atoms, 128 k-points): from 7 s (bands at 15 k-points) to 19 s (bands at 259 k-points) on 4 vCPUs (AMD EPYC), summing to 91 s.", "Gaussian-process model of a hybrid's correction to the bands, 5 runs: 2 to 3 s each on 4 vCPUs (AMD EPYC), summing to 12 s.", "Our DFT code, HSE06 single point with band energies, 4 runs (6 atoms, 64 k-points, light settings): from 2.1 min (bands at 20 k-points) to 3.5 min (bands at 28 k-points) on 16 vCPUs (AMD EPYC), summing to 11 min.", "BoltzTraP2, band interpolation and Boltzmann transport (6 atoms, 6 bands, 665 irreducible k-points): 25 s on 4 vCPUs (AMD EPYC).", "BoltzTraP2, band interpolation and search for valleys (6 atoms, 6 bands, 665 irreducible k-points): 21 s on 4 vCPUs (AMD EPYC).", "Together these used 3.0 vCPU-hours."]}}